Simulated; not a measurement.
{"film": "Ir", "face": "Ir(111)", "precursor": "Ir(CH2CHCH2)3", "co_reactants": ["N2H4"], "about": "A calculated cycle of thermal atomic layer deposition (ALD), in growth on one face of the film itself, so it says nothing of nucleation on another material. Its values are calculated, and use a measurement only where they say so. The precursor and the process may never have been tried, and volatility wasn't calculated. * marks an adsorbed species, (g) a gas and (s) a solid. Formulas show which atoms are joined, and no multiple bonds.", "caveat": "In rev-vdW-DF2's tests of this slab with Cl, CO and an adatom, a finer k-mesh than the energies' moved an energy of adsorption by up to 0.02 eV (1.0%), a wider cell (where the site was the same) by 0.05 eV (2.3%), and more held layers by 0.06 eV (2.9%), where the percentages are of those energies' mean size.", "series": ["Thermal ALD on Ir(111) with N2H4, in which the metal's precursor changes", "Thermal ALD on Ir(111) from Ir(CH2CHCH2)3, in which the co-reactant changes", "Thermal ALD from Ir(CH2CHCH2)3 and N2H4, in which the film or its face changes"], "conditions": "Ir(CH2CHCH2)3 at 10 Pa for 2 s, then N2H4 at 100 Pa for 10 s, each followed by 5 s in vacuum.", "method": {"slab": "The slab was cut from the crystal at rev-vdW-DF2's lattice (a = 3.859 Å), and is 11.1 Å thick, with its lowest 67% of atoms held.", "dft": "Plane-wave PAW DFT in our DFT code. Each adsorbed fragment and each step was calculated alone on a slab about 11 to 14 Å wide. Learned potentials proposed poses and paths, and rev-vdW-DF2 gave the structures and the adsorbates' harmonic vibrations. r²SCAN+rVV10, optB88-vdW and RPBE are single points on those. optB88-vdW is close kin to rev-vdW-DF2, so their agreement shows little. RPBE has no dispersion, and can leave a molecule unbound on those structures, which acts as a false barrier to its landing, so its kinetics means little for bulky precursors.", "network": "The steps were listed by rule: the loss of each ligand, the scissions of small fragments, chosen transfers of H and of ligands, and the ways to volatile products. A step outside that list may be faster. A metal complex or silane that any of our cycles doses is taken only in the pose in which it lands, even where a step makes it on the face. Some have a form that is lower by 0.2 to about 2 eV, so such a step can be far too slow. A larger ligand breaks down only by the one or two routes that a rough search with the learned potential PET-MAD found easiest, and takes H in one order. That choice matters: for one Ru precursor, adding other cycles' carbon fragments cut the growth 7 to 600 times, and the precursor's own deposition thousands of times.", "rates": "Harmonic transition-state theory, on the adsorbates' own modes less a saddle's lowest, with those under 50 cm⁻¹ raised to that, and ideal gases with their full entropy. There's no tunnelling, and equivalent paths count once. Diffusion and a molecule's landing in its adsorbed state are assumed to have no barrier. An atom joins or leaves a solid, with no barrier, as a bare adatom. On a flat face a lone one usually lies well above the solid, so the last ligand may leave more easily at a real step or island. A metal atom can also do so with one of the face's O, as at a kink, and in a further run with one halogen. Either can give etching, which may or may not be real. Where DFT's layers of a compound film's own elements, or of Al or Zn, gather into islands, atoms also pass straight between those and the solids, which can speed etching as well as growth, though a step's values are a lone adatom's. Other atoms first have to leave theirs.", "simulation": "Our own mean-field rate equations, with 15 sites a nm² and nothing fitted to measurements, ran from the clean face for up to 100 cycles. Residues can go on building up for thousands, so even a growth that isn't marked as still changing may later fall, or stop. By-products never return, one with a metal, Si or B but no C or H leaves no faster than its vapour pressure in that functional allows (where it isn't also a reactant, and the calculated solids and 100 Pa of O2 can make it up; RPBE's is often many powers of ten above the others', and can give false etching), and the face keeps its structure. In a cycle, residues stay on top and block the face, and a solid that their chemical potentials favour is only noted. The precursor was also run by itself, on the steps that all its cycles on this face share, and once more with its metal's carbides, nitrides, oxides and phosphides free to grow and one atomic layer of the film within reach. Any carbon of its own can also become graphite, with no barrier, in a third such run, and in no other. In those three its own O, and its N except on a nitride, are crowded as its other fragments are. No other solid has a surface of its own, so the model can miss the growth of an oxide that ends a real window. The cycles ended sooner only where they repeated exactly, or were very slow to integrate. Any others are marked as still changing if their deposit varied by over 5% plus 0.005 atoms a nm² in the last 30, unless they swing. A swing's mean can depend on the time steps. Bare foreign adatoms that are under 1e-20 a site name no solid, unless the face also holds islands of them, or bare carbon chains.", "crowding": "A fragment's binding weakens as in DFT's layers of it, or of one with the same two or more atoms other than H, and steeply beyond the densest, which a small cell can make too sharp for a large ligand. Any other, and NH3, is raised by the layer's spreading pressure times its van der Waals footprint, and if it's volatile by at most its binding. Any attraction in DFT's layers is left out, unless single atoms gather into islands. A gas with a calculated vapour pressure counts as volatile above 1e-4 Pa, a sharp switch that can itself start or stop the growth. Only this cycle's own layers lend their curves, so another cycle on this face may crowd the same fragment differently. A molecule that may lie on top of the layer takes almost no room, so one that evaporates slowly can pile up past a layer. A metal complex's saddle is raised as its reactants are, and any other by the mean of its two sides. There are no hydrogen bonds between unlike species, so NH3 and H2O are hindered too much. In 5678 of our rev-vdW-DF2 calculations of a fragment or a saddle in a layer of another, made after this rule was chosen, the mean rise was 0.52 eV, and 0.80 eV by this rule, whose mean error was 0.50 eV (77% of the rises' mean size). 40% of those layers were of O, CO, Cl or F, and 75% on pure metals. A full layer can jam, since a step's products need their whole size in it, which can give a false lack of growth. Growth can be very sensitive to those sizes: making one residue 7% smaller cut one cycle's a hundredfold, and giving fragments that differ only in H their own sizes, in place of one, moved some onsets by over 200 K, in several functionals alike. The model also assumes that H crowds only H, that bare metal atoms crowd only each other, that a co-reactant's own O, N, halogen, Si, B, Al or Zn species crowd only each other (but for O beside a halide or oxide precursor), and that all the rest crowd each other. In DFT's layers those groups do crowd each other. The assumption stands in for a real layer's defects and for reactions on top of it, so the groups' amounts can add up to more than a real face holds. One further run has a single group. Where a layer was calculated in two cells, and its lone fragment binds more strongly in the wider one than in the narrower, that gain is left out, as is any smaller repulsion."}, "checks_against_measurements": ["This model missed our pass mark against published processes (70% of each outcome right, and temperatures within 50 K, better than guessing their median and 75% in order). So did an earlier version, whose cases guided its changes. It ran at its own doses, on flat faces, and is fitted to no case, but wasn't built blind to any. Growth counted, self-limited or not, at any temperature that the paper tried, unless one foreign solid stayed favoured. The figures are rev-vdW-DF2's. Its new cases are too few for a pass. Of 6 processes that grew the metal, it grew it in 3, but all of those are just old cases with one more dose. In 6 that grew an oxide or a nitride, it grew no metal, but nothing else either. For 7 precursors, its temperatures of decomposition were a mean 219 K from the published ones (42% of the absolute temperature; +162 K with its sign), or 120 K (23%; +40 K) if their carbon can become graphite, against 85 K for guessing their median. Many of the published ones are only upper bounds, and one is disputed. On the old cases, which are no test of the changes, it grew the metal in 19 of the 24 that did (RPBE in 4, and rev-vdW-DF2 in 2 if every adsorbate crowds every other), and wrongly in 3 of the 11 that didn't. It was off by 78 K (16%; +58 K) in 18 lowest reported temperatures of growth, against 47 K for guessing, and by 267 K (50%; +255 K) in 8 of decomposition, or 126 K (24%; +37 K) with graphite, against 86 K. Temperatures outside 50 to 650 °C count as those ends, and without graphite 9 of the 15 precursors didn't decompose below 650 °C. Most of the processes that grew the metal burn the ligands of Ru, Rh or Ir, and none confirms the model's growth from a chloride, or of a silicide or an aluminide.", "Against the tabulated enthalpies of 26 whole reactions of 12 precursors (halides, carbonyls and RuO₄), for each molecule of precursor, the mean absolute error was 1.57 eV (47% of the mean size) in rev-vdW-DF2, 1.59 (47%) in r²SCAN+rVV10, 1.94 (57%) in optB88-vdW and 1.76 (52%) in RPBE. Every one was too far uphill in every method, so the methods' spread doesn't show this error. VASP repeated three of them in all but RPBE, and was a further 0.05 to 0.36 eV uphill (2% to 13% of the error). In rev-vdW-DF2, 93 differences between them of over 0.3 eV (5.1 on average) were 15% off, and 95% had the right sign. So rev-vdW-DF2 missed our pass mark (0.5 eV and 15%). For 3 that burn two precursors' ligands, the mean absolute error was 5.53 eV (8.9% of the mean size) in rev-vdW-DF2, 4.46 (7.1%) in r²SCAN+rVV10, 5.67 (9.1%) in optB88-vdW and 4.88 (7.8%) in RPBE. So rev-vdW-DF2 missed our pass mark (the same).", "Against 15 barriers of small molecules on Ru, Rh, Ir and NiAl, derived from measurements (three are those of functionals that match molecular beams, one of them RPBE), the mean absolute error was 0.41 eV (46% of the mean size) in rev-vdW-DF2, 0.50 (55%) in r²SCAN+rVV10, 0.35 (39%) in optB88-vdW and 0.16 (18%) in RPBE. On average rev-vdW-DF2 put the 7 from the gas 0.56 eV (77%) too low, the 5 splittings on the surface 0.29 eV (31%) too low and the 3 recombinations 0.28 eV (22%) too high. In rev-vdW-DF2, 29 differences between them of over 0.2 eV (0.87 on average) were 58% off, and 86% had the right sign. So rev-vdW-DF2 missed our pass mark (0.2 eV and 25%, with differences under 50% off and 85% right in sign). RPBE met it. Trends between faces are barely tested. No measured case had a halogen, a precursor or a large ligand, or was on Mo or a silicide.", "Against 9 binding energies of H, O and small molecules on Ru, Rh and Ir, derived from measurements, the mean absolute error was 0.33 eV (29% of the mean size) in rev-vdW-DF2, 0.49 (43%) in r²SCAN+rVV10, 0.33 (29%) in optB88-vdW and 0.29 (25%) in RPBE. In rev-vdW-DF2, all of them were too strong. RPBE's error is mostly that of NH₃ and two alkanes, which it binds too weakly or not at all. In rev-vdW-DF2, 7 differences between them of over 0.2 eV (0.61 on average) were 25% off, and 100% had the right sign. So rev-vdW-DF2 missed our pass mark (0.2 eV and 25%, with differences under 50% off and 85% right in sign). Trends between faces are barely tested. No measured case had a halogen, a precursor or a large ligand, or was on Mo or a compound."], "this_network": {"fragments": 48, "steps": {"with a saddle": 71, "with an estimated top": 4}, "layers": 12}, "how_steps_are_given": "Each functional's list is the reaction energy and the barrier (electronic, in eV), and log10 of the rate constant per second at 200, 300 and 400 °C. All are for the bare face, and count from reactants that lie apart, so crowding changes them. A rate is the constant times each reactant's coverage, and a landing's is for one site at its dose's pressure. The bonds and the prefactor are rev-vdW-DF2's, and the prefactor goes with the electronic barrier at 300 °C. The lists of fastest steps rank only scissions, chosen transfers and desorption, and not additions or most other reverse steps, which may be faster.", "cycle": {"simulation": "rev-vdW-DF2's at 375 °C", "outcome": "self-limited growth", "its last cycle's balance for each Ir atom, to two figures, without traces but with side reactions, which an endless supply of gas can make huge": "Ir(CH2CHCH2)3(g) + 85000 N2H4(g) → Ir(s) + 0.24 C2H4(g) + 0.31 C2H2(g) + 4700 NHNH(g) + 7.9 HCN(g) + 150000 H2(g) + 76000 N2(g) + 9100 NH3(g)", "route": "One closed route along that cycle's net flows, for one unit of Ir. Others run beside it, so its net reaction needn't be the balance.", "net": {"reaction": "Ir(CH2CHCH2)3(g) + 9/2 N2H4(g) → Ir(s) + 9 HCN(g) + 12 H2(g)", "electronic energy, and free energy at 200, 300 and 400 °C with each gas at 1 bar, in eV": {"rev-vdW-DF2": [9.6, -3.74, -5.87, -8.04], "r²SCAN+rVV10": [11.22, -2.12, -4.25, -6.42], "optB88-vdW": [8.71, -4.63, -6.77, -8.93], "RPBE": [7.99, -5.35, -7.48, -9.65]}, "agreement": "The functionals agree on the sign at 300 °C, where they differ by up to 3.23 eV, or 53% of its mean size.", "by_other_methods": {"about": "Enthalpy at 298 K, partly from measurement. The gases and the solid's free atoms are in each method, in Gaussians, with rev-vdW-DF2's vibrations. The atoms condense by their elements' measured enthalpies of sublimation (CRC Handbook, 2000), and a compound forms from its elements in rev-vdW-DF2. It has no spin–orbit coupling, whose lowering of a heavy atom would put deposition further downhill. No rate or simulation uses it. Against the tabulated enthalpies of 12 reductions of gaseous halides and oxides by H₂, the mean absolute error was 0.46 eV (20% of the mean size) in ωB97M-V, 0.55 (23%) in ωB97M(2) and 0.35 (15%) in CCSD(T). So ωB97M-V missed our pass mark (0.5 eV and 15%). On the 26 reactions by which the slabs' methods were checked, the mean absolute error was 0.72 eV (21% of the mean size) in ωB97M-V, 0.85 (25%) in ωB97M(2) and 0.32 (9.4%) in CCSD(T). On the 3 that burn ligands, the mean absolute error was 1.68 eV (2.7% of the mean size) in ωB97M-V, 1.68 (2.7%) in ωB97M(2) and 0.32 (2.1%) in CCSD(T) (on the 1 that gave a value). No scored case had Rh or Ir.", "enthalpy_at_25_°C_eV": {"CCSD(T)": 5.34, "ωB97M-V": 6.57, "ωB97M(2)": 6.41}}}, "doses": [{"dose": "Ir(CH2CHCH2)3", "sum": "Ir(CH2CHCH2)3(g) → Ir(s) + 3 CHCHC* + 9/2 H2(g)", "steps": [{"step": "Ir(CH2CHCH2)3(g) → Ir(CH2CHCH2)3*", "rev-vdW-DF2": [-1.47, 0.0, 3.7, 3.6, 3.6], "r²SCAN+rVV10": [-1.8, 0.0, 3.7, 3.6, 3.6], "optB88-vdW": [-1.54, 0.0, 3.7, 3.6, 3.6], "RPBE": [0.05, 0.05, -2.1, -1.9, -1.8]}, {"step": "Ir(CH2CHCH2)3* → Ir(CH2CHCH2)2* + CH2CHCH2*", "note": "Its top isn't a converged saddle, but is held where a learned potential's was.", "rev-vdW-DF2": [-3.04, 0.26, 10.5, 10.9, 11.2], "r²SCAN+rVV10": [-3.44, 0.1, 12.3, 12.3, 12.4], "optB88-vdW": [-2.91, 0.38, 9.3, 9.9, 10.3], "RPBE": [-2.09, 1.09, 1.7, 3.6, 5.0], "log10_prefactor": 13.2}, {"step": "Ir(CH2CHCH2)2* → Ir(CH2CHCH2)(CH2CHCH)* + H*", "rev-vdW-DF2": [-0.34, 0.4, 9.6, 10.1, 10.5], "r²SCAN+rVV10": [-0.47, 0.34, 10.3, 10.7, 11.0], "optB88-vdW": [-0.29, 0.51, 8.4, 9.2, 9.7], "RPBE": [-0.25, 0.5, 8.5, 9.2, 9.8], "bonds_at_the_saddle": "C–H 1.48 Å", "log10_prefactor": 13.7}, {"step": "Ir(CH2CHCH2)(CH2CHCH)* → Ir(CH2CHCH2)* + CH2CHCH*", "rev-vdW-DF2": [0.07, 0.47, 8.6, 9.5, 10.1], "r²SCAN+rVV10": [0.1, 0.56, 7.7, 8.7, 9.5], "optB88-vdW": [0.12, 0.48, 8.5, 9.4, 10.1], "RPBE": [-0.21, 0.3, 10.5, 11.1, 11.5], "bonds_at_the_saddle": "Ir–C 2.75 Å", "log10_prefactor": 13.7}, {"step": "Ir(CH2CHCH2)* → Ir(CH2CHCH)* + H*", "rev-vdW-DF2": [0.27, 0.88, 4.0, 5.5, 6.5], "r²SCAN+rVV10": [0.2, 0.84, 4.5, 5.8, 6.8], "optB88-vdW": [0.33, 0.98, 3.0, 4.6, 5.7], "RPBE": [0.59, 1.18, 0.8, 2.8, 4.2], "bonds_at_the_saddle": "C–H 1.45 Å", "log10_prefactor": 13.2}, {"step": "Ir(CH2CHCH)* → Ir* + CH2CHCH*", "rev-vdW-DF2": [0.17, 0.84, 3.4, 4.9, 6.0], "r²SCAN+rVV10": [0.16, 0.88, 3.0, 4.6, 5.7], "optB88-vdW": [0.22, 0.88, 3.0, 4.6, 5.7], "RPBE": [0.46, 1.17, 0.0, 2.1, 3.6], "bonds_at_the_saddle": "Ir–C 2.78 Å", "log10_prefactor": 12.3}, {"step": "CH2CHCH2* → CH2CCH2* + H*", "rev-vdW-DF2": [-0.05, 0.4, 9.6, 10.1, 10.5], "r²SCAN+rVV10": [-0.11, 0.35, 10.1, 10.6, 10.9], "optB88-vdW": [0.02, 0.51, 8.5, 9.2, 9.7], "RPBE": [0.02, 0.49, 8.7, 9.4, 9.8], "bonds_at_the_saddle": "C–H 1.49 Å", "log10_prefactor": 13.6}, {"step": "CH2CCH2* → CH2CCH* + H*", "rev-vdW-DF2": [-0.16, 0.41, 9.6, 10.2, 10.6], "r²SCAN+rVV10": [-0.2, 0.37, 10.0, 10.5, 10.8], "optB88-vdW": [-0.1, 0.5, 8.6, 9.3, 9.8], "RPBE": [-0.1, 0.47, 8.9, 9.6, 10.1], "bonds_at_the_saddle": "C–H 1.45 Å", "log10_prefactor": 13.7}, {"step": "CH2CHCH* → CH2CHC* + H*", "times": "2", "rev-vdW-DF2": [-0.2, 0.31, 10.7, 11.1, 11.4], "r²SCAN+rVV10": [-0.25, 0.27, 11.2, 11.5, 11.8], "optB88-vdW": [-0.16, 0.38, 10.0, 10.6, 11.0], "RPBE": [-0.17, 0.35, 10.4, 10.9, 11.2], "bonds_at_the_saddle": "C–H 1.50 Å", "log10_prefactor": 13.9}, {"step": "CH2CCH* → CH2C* + CH*", "rev-vdW-DF2": [-0.63, 0.81, 4.8, 6.3, 7.3], "r²SCAN+rVV10": [-0.77, 0.75, 5.4, 6.8, 7.7], "optB88-vdW": [-0.58, 0.85, 4.3, 5.9, 7.0], "RPBE": [-0.63, 0.81, 4.8, 6.3, 7.3], "bonds_at_the_saddle": "C–C 2.22 Å", "log10_prefactor": 13.4}, {"step": "CH2CHC* → CHCHC* + H*", "times": "2", "rev-vdW-DF2": [0.11, 0.71, 6.8, 7.9, 8.7], "r²SCAN+rVV10": [0.0, 0.63, 7.6, 8.6, 9.3], "optB88-vdW": [0.18, 0.81, 5.6, 7.0, 7.9], "RPBE": [0.2, 0.8, 5.8, 7.1, 8.0], "bonds_at_the_saddle": "C–H 1.46 Å", "log10_prefactor": 14.1}, {"step": "CH2C* → CHC* + H*", "rev-vdW-DF2": [0.66, 1.44, -0.1, 2.3, 4.0], "r²SCAN+rVV10": [0.58, 1.46, -0.4, 2.0, 3.8], "optB88-vdW": [0.72, 1.5, -0.8, 1.7, 3.5], "RPBE": [0.75, 1.55, -1.3, 1.3, 3.1], "bonds_at_the_saddle": "C–H 1.60 Å", "log10_prefactor": 14.9}, {"step": "CHC* + CH* → CHCHC*", "rev-vdW-DF2": [0.0, 1.27, -0.5, 1.8, 3.4], "r²SCAN+rVV10": [0.08, 1.4, -1.9, 0.7, 2.5], "optB88-vdW": [-0.05, 1.25, -0.3, 2.0, 3.6], "RPBE": [-0.01, 1.27, -0.6, 1.8, 3.4], "bonds_at_the_saddle": "C–C 2.00 Å", "log10_prefactor": 13.0}, {"step": "2 H* → H2*", "times": "9/2", "rev-vdW-DF2": [0.96, 1.01, 4.0, 6.0, 7.3], "r²SCAN+rVV10": [1.18, 1.19, 2.2, 4.4, 6.0], "optB88-vdW": [0.88, 0.95, 4.7, 6.5, 7.8], "RPBE": [0.77, 0.93, 4.9, 6.7, 7.9], "bonds_at_the_saddle": "H–H 0.76 Å", "log10_prefactor": 14.9}, {"step": "H2* → H2(g)", "times": "9/2", "rev-vdW-DF2": [0.05, 0.05, 11.1, 11.0, 11.0], "r²SCAN+rVV10": [0.06, 0.06, 11.0, 10.9, 10.9], "optB88-vdW": [0.06, 0.06, 11.0, 10.9, 10.9], "RPBE": [-0.02, 0.0, 11.8, 11.6, 11.5], "log10_prefactor": 11.4}, {"step": "Ir* → Ir(s)", "reaction_energy_eV": {"rev-vdW-DF2": -1.83, "r²SCAN+rVV10": -1.93, "optB88-vdW": -1.73, "RPBE": -1.72}}]}, {"dose": "N2H4", "sum": "9/2 N2H4(g) + 3 CHCHC* → 9 HCN(g) + 15/2 H2(g)", "steps": [{"step": "N2H4(g) → N2H4*", "times": "9/2", "rev-vdW-DF2": [-1.73, 0.0, 5.2, 5.1, 5.1], "r²SCAN+rVV10": [-1.99, 0.0, 5.2, 5.1, 5.1], "optB88-vdW": [-1.65, 0.0, 5.2, 5.1, 5.1], "RPBE": [-0.74, 0.0, 5.2, 5.1, 5.1]}, {"step": "CHCHC* → CHC* + CH*", "times": "3", "rev-vdW-DF2": [0.0, 1.27, 0.6, 2.9, 4.5], "r²SCAN+rVV10": [-0.08, 1.32, 0.2, 2.5, 4.1], "optB88-vdW": [0.05, 1.3, 0.4, 2.7, 4.3], "RPBE": [0.01, 1.29, 0.5, 2.8, 4.4], "bonds_at_the_saddle": "C–C 2.00 Å", "log10_prefactor": 14.1}, {"step": "N2H4* → NH2NH* + H*", "times": "9/2", "rev-vdW-DF2": [-0.33, 0.69, 7.1, 8.1, 8.8], "r²SCAN+rVV10": [-0.4, 0.74, 6.6, 7.7, 8.4], "optB88-vdW": [-0.3, 0.71, 6.9, 7.9, 8.6], "RPBE": [-0.24, 0.72, 6.8, 7.8, 8.5], "bonds_at_the_saddle": "N–H 1.47 Å", "log10_prefactor": 14.1}, {"step": "NH2NH* → NH2* + NH*", "times": "9/2", "rev-vdW-DF2": [-1.06, 0.65, 7.7, 8.7, 9.5], "r²SCAN+rVV10": [-1.12, 0.77, 6.4, 7.7, 8.6], "optB88-vdW": [-1.07, 0.61, 8.1, 9.1, 9.8], "RPBE": [-1.03, 0.63, 7.9, 8.9, 9.7], "bonds_at_the_saddle": "N–N 2.04 Å", "log10_prefactor": 14.5}, {"step": "NH2* → NH* + H*", "times": "9/2", "rev-vdW-DF2": [-0.21, 1.04, 3.8, 5.5, 6.6], "r²SCAN+rVV10": [-0.25, 1.05, 3.7, 5.4, 6.6], "optB88-vdW": [-0.19, 1.1, 3.2, 5.0, 6.2], "RPBE": [-0.15, 1.13, 2.9, 4.7, 6.0], "bonds_at_the_saddle": "N–H 1.36 Å", "log10_prefactor": 14.6}, {"step": "NH* → H* + N*", "times": "9", "rev-vdW-DF2": [0.21, 1.19, 2.1, 4.1, 5.5], "r²SCAN+rVV10": [0.14, 1.21, 2.0, 4.0, 5.4], "optB88-vdW": [0.23, 1.24, 1.6, 3.7, 5.1], "RPBE": [0.23, 1.2, 2.1, 4.1, 5.5], "bonds_at_the_saddle": "N–H 1.41 Å", "log10_prefactor": 14.6}, {"step": "CHC* + H* → C2H2*", "times": "3", "rev-vdW-DF2": [-0.56, 0.78, 5.0, 6.4, 7.4], "r²SCAN+rVV10": [-0.46, 0.82, 4.5, 6.0, 7.1], "optB88-vdW": [-0.61, 0.83, 4.4, 5.9, 7.0], "RPBE": [-0.61, 0.81, 4.7, 6.1, 7.1], "bonds_at_the_saddle": "C–H 1.48 Å", "log10_prefactor": 13.2}, {"step": "C2H2* → 2 CH*", "times": "3", "rev-vdW-DF2": [-0.63, 0.63, 6.7, 7.7, 8.5], "r²SCAN+rVV10": [-0.71, 0.61, 6.9, 7.9, 8.7], "optB88-vdW": [-0.56, 0.67, 6.2, 7.4, 8.2], "RPBE": [-0.58, 0.66, 6.4, 7.5, 8.3], "bonds_at_the_saddle": "C–C 2.33 Å", "log10_prefactor": 13.3}, {"step": "CH* → C* + H*", "times": "9", "rev-vdW-DF2": [0.47, 1.1, 2.6, 4.5, 5.8], "r²SCAN+rVV10": [0.37, 1.05, 3.2, 4.9, 6.2], "optB88-vdW": [0.5, 1.17, 1.9, 3.9, 5.3], "RPBE": [0.54, 1.17, 1.9, 3.9, 5.3], "bonds_at_the_saddle": "C–H 1.53 Å", "log10_prefactor": 14.2}, {"step": "C* + N* → CN*", "times": "9", "rev-vdW-DF2": [0.52, 2.03, -7.8, -4.0, -1.4], "r²SCAN+rVV10": [0.6, 2.18, -9.3, -5.3, -2.5], "optB88-vdW": [0.37, 2.03, -7.7, -4.0, -1.4], "RPBE": [0.28, 1.96, -7.0, -3.4, -0.8], "bonds_at_the_saddle": "C–N 1.79 Å", "log10_prefactor": 13.8}, {"step": "CN* + H* → HCN*", "times": "9", "rev-vdW-DF2": [-0.1, 0.95, 2.7, 4.4, 5.6], "r²SCAN+rVV10": [0.01, 1.07, 1.4, 3.3, 4.7], "optB88-vdW": [-0.05, 1.04, 1.8, 3.6, 4.9], "RPBE": [-0.02, 1.02, 2.0, 3.8, 5.1], "bonds_at_the_saddle": "C–H 1.32 Å", "log10_prefactor": 12.8}, {"step": "HCN* → HCN(g)", "times": "9", "rev-vdW-DF2": [1.42, 1.42, 2.4, 5.0, 6.7], "r²SCAN+rVV10": [1.67, 1.67, -0.2, 2.8, 4.9], "optB88-vdW": [1.27, 1.27, 3.9, 6.2, 7.8], "RPBE": [0.67, 0.67, 10.3, 11.5, 12.3], "log10_prefactor": 17.4}, {"step": "2 H* → H2*", "times": "15/2", "values": "as above"}, {"step": "H2* → H2(g)", "times": "15/2", "values": "as above"}]}]}, "competing_reactions": {"fastest_steps_of_each_reactant_and_ligand": {"Ir(CH2CHCH2)3*": [{"step": "Ir(CH2CHCH2)3* → Ir(CH2CHCH2)2* + CH2CHCH2*", "values": "as above"}, {"step": "Ir(CH2CHCH2)3* → Ir(CH2CHCH2)2(CH2CCH2)* + H*", "rev-vdW-DF2": [-2.81, 0.48, 9.4, 10.1, 10.7], "r²SCAN+rVV10": [-3.15, 0.42, 10.0, 10.6, 11.1], "optB88-vdW": [-2.63, 0.5, 9.1, 9.9, 10.5], "RPBE": [-1.61, 0.49, 9.2, 10.0, 10.5], "bonds_at_the_saddle": "C–H 1.83 Å", "log10_prefactor": 14.3}, {"step": "Ir(CH2CHCH2)3* → Ir(CH2CHCH2)2(CH2CHCH)* + H*", "rev-vdW-DF2": [-2.65, 0.33, 9.6, 10.1, 10.5], "r²SCAN+rVV10": [-3.02, 0.24, 10.6, 10.9, 11.2], "optB88-vdW": [-2.44, 0.4, 8.8, 9.5, 10.0], "RPBE": [-1.4, 0.85, 4.1, 5.6, 6.6], "bonds_at_the_saddle": "C–H 1.40 Å", "log10_prefactor": 13.0}, {"step": "Ir(CH2CHCH2)3* → Ir(CH2CHCH2)3(g)", "rev-vdW-DF2": [1.47, 1.47, 2.5, 5.2, 7.1], "r²SCAN+rVV10": [1.8, 1.8, -1.0, 2.3, 4.6], "optB88-vdW": [1.54, 1.54, 1.8, 4.6, 6.6], "RPBE": [-0.05, 0.0, 13.0, 13.1, 13.1], "log10_prefactor": 18.1}], "N2H4*": [{"step": "N2H4* → 2 NH2*", "rev-vdW-DF2": [-1.17, 0.23, 11.1, 11.4, 11.6], "r²SCAN+rVV10": [-1.27, 0.32, 10.1, 10.6, 10.9], "optB88-vdW": [-1.18, 0.18, 11.5, 11.8, 12.0], "RPBE": [-1.12, 0.2, 11.4, 11.6, 11.8], "bonds_at_the_saddle": "N–N 1.89 Å", "log10_prefactor": 13.4}, {"step": "N2H4* → NH2NH* + H*", "values": "as above"}, {"step": "N2H4* → N2H4(g)", "rev-vdW-DF2": [1.73, 1.73, -0.2, 2.8, 4.9], "r²SCAN+rVV10": [1.99, 1.99, -3.1, 0.4, 2.9], "optB88-vdW": [1.65, 1.65, 0.6, 3.5, 5.4], "RPBE": [0.74, 0.74, 10.3, 11.4, 12.2], "log10_prefactor": 18.0}], "CH2CHCH2*": [{"step": "CH2CHCH2* → CH2CCH2* + H*", "values": "as above"}, {"step": "CH2CHCH2* → CH2CHCH* + H*", "rev-vdW-DF2": [-0.1, 0.47, 8.6, 9.2, 9.7], "r²SCAN+rVV10": [-0.18, 0.43, 9.0, 9.6, 10.0], "optB88-vdW": [-0.02, 0.59, 7.3, 8.2, 8.8], "RPBE": [-0.01, 0.57, 7.5, 8.3, 8.9], "bonds_at_the_saddle": "C–H 1.47 Å", "log10_prefactor": 13.3}]}, "the_precursor_alone": {"about": "One dose and purge of the precursor on the clean face at 400 °C, in rev-vdW-DF2's simulation.", "gases_given_off_less_taken_up_per_nm2": {"H2(g)": 6.5, "Ir(CH2CHCH2)3(g)": -1.4, "C2H2(g)": 1.1}, "left_on_each_nm2": {"CHCHC*": 2.8, "C*": 0.86, "CH*": 0.49, "C2*": 0.38, "CHC*": 0.086}, "one_of_its_routes": "Ir(CH2CHCH2)3(g) → Ir(s) + 3 CHCHC* + 9/2 H2(g)", "steps": [{"step": "Ir(CH2CHCH2)3(g) → Ir(CH2CHCH2)3*", "values": "as above"}, {"step": "Ir(CH2CHCH2)3* → Ir(CH2CHCH2)2* + CH2CHCH2*", "values": "as above"}, {"step": "Ir(CH2CHCH2)2* → Ir(CH2CHCH2)(CH2CHCH)* + H*", "values": "as above"}, {"step": "Ir(CH2CHCH2)(CH2CHCH)* → Ir(CH2CHCH2)* + CH2CHCH*", "values": "as above"}, {"step": "Ir(CH2CHCH2)* → Ir(CH2CHCH)* + H*", "values": "as above"}, {"step": "Ir(CH2CHCH)* → Ir* + CH2CHCH*", "values": "as above"}, {"step": "CH2CHCH2* → CH2CCH2* + H*", "values": "as above"}, {"step": "CH2CCH2* → CH2CCH* + H*", "values": "as above"}, {"step": "CH2CHCH* → CH2CHC* + H*", "times": "2", "values": "as above"}, {"step": "CH2CCH* → CH2C* + CH*", "values": "as above"}, {"step": "CH2CHC* → CHCHC* + H*", "times": "2", "values": "as above"}, {"step": "CH2C* → CHC* + H*", "values": "as above"}, {"step": "CHC* + CH* → CHCHC*", "values": "as above"}, {"step": "2 H* → H2*", "times": "9/2", "values": "as above"}, {"step": "H2* → H2(g)", "times": "9/2", "values": "as above"}, {"step": "Ir* → Ir(s)", "values": "as above"}]}, "by_thermodynamics": {"about": "Each reactant's most favourable overall reaction by itself or with the film, whatever its rate, among the calculated solids and this network's gases, by rev-vdW-DF2's free energy at 300 °C.", "Ir(CH2CHCH2)3": {"reaction": "Ir(CH2CHCH2)3(g) → Ir(s) + 21/4 C(s) + 15/4 CH4(g)", "electronic energy, and free energy at 200, 300 and 400 °C with each gas at 1 bar, in eV": {"rev-vdW-DF2": [-5.59, -7.32, -7.64, -7.96], "r²SCAN+rVV10": [-5.74, -7.47, -7.79, -8.11], "optB88-vdW": [-5.63, -7.36, -7.69, -8.0], "RPBE": [-5.03, -6.76, -7.09, -7.4]}, "agreement": "The functionals agree on the sign at 300 °C, where they differ by up to 0.70 eV, or 9% of its mean size."}, "N2H4": {"reaction": "N2H4(g) → 2 H2(g) + N2(g)", "electronic energy, and free energy at 200, 300 and 400 °C with each gas at 1 bar, in eV": {"rev-vdW-DF2": [-0.21, -1.88, -2.13, -2.38], "r²SCAN+rVV10": [-0.06, -1.73, -1.98, -2.23], "optB88-vdW": [-0.34, -2.0, -2.25, -2.51], "RPBE": [-0.4, -2.07, -2.32, -2.57]}, "agreement": "The functionals agree on the sign at 300 °C, where they differ by up to 0.34 eV, or 16% of its mean size."}}, "decomposition_in_the_gas": {"method": "Single points in Gaussian bases in our DFT code, on PBE0-D3(BJ) structures, for the single steps that a search with the learned potential OrbMol-v2 found likeliest. Saddles have transition-state theory's rates, and bonds that break without one a ceiling, from rejoining at every collision. The rates are for 10 Pa of the vapour in 100 Pa of N2, and are forward ones alone, so less is lost where the products rejoin. Surfaces, chains and routes of several steps aren't counted, and can be far faster. Against 5 measured rates of silanes' and aluminium alkyls' eliminations at high pressure, the rates were off by a mean factor of 18.1 in ωB97M-V, 19.8 in PBE0-D3(BJ) and 86.0 in r²SCAN-D4. As free-energy barriers, in ωB97M-V, 8 differences between them of over 0.2 eV (0.68 on average) were 29% off, and 100% had the right sign. So ωB97M-V missed our pass mark (tenfold, with differences under 50% off and 85% right in sign). No transition metal's rate was checked, nor the slowing at low pressure. These rates aren't in the simulation.", "Ir(CH2CHCH2)3": {"no_result": "It isn't given here."}, "N2H4": {"fastest_at_400_°C": "N2H4 → 2 NH2", "doubts": ["The total lacks N2H4 → NHNH + H2, which has no rate but may be faster."], "log10 of a ceiling on the calculated channels' forward rate per second at 200, 300 and 400 °C": {"ωB97M-V": [-16.7, -11.6, -8.0], "PBE0-D3(BJ)": [-16.1, -11.1, -7.6], "r²SCAN-D4": [-13.5, -9.0, -5.9], "ωB97M(2)": [-16.8, -11.7, -8.1], "CCSD(T)": [-15.6, -10.7, -7.3]}}}}, "simulated_growth": {"about": "Simulated every 25 °C. Growth is the metal's atoms a nm² in the last cycle, and counts from 0.15. It's unlimited, as in chemical vapour deposition, if it's over 30 or if a dose of the precursor by itself still deposits over a quarter as much after 200 to 1,900 s of it, on the shared steps, which lack any traps or routes that this cycle's add. That deposit may then still be changing, by tenfold or more. What one reactant deposits otherwise is named at about that share, and etching is a net loss of the metal. Such rates assume an endless supply of gas. Self-limited growth needn't be saturated, since the cycle may clear the residues that stop a reactant by itself. A window is where growth is self-limited, the metal's share of the deposit is within 9 at.% of the film's, the precursor doesn't go on depositing with its residues, and no foreign solid is named. One is named only if it's favoured at the end of every dose (in unlimited growth, of the precursor's), among the elements and the incomplete set of compounds, nearly all binary, that were calculated. The face also has to hold over one atom a nm² of each of its foreign elements, even if only in whole ligands, so a solid may be favoured within a window too. Of several, the one that gains most for each of its atoms is named, though another may be more stable. Wherever growth passed those tests as self-limited, up to five cycles were also run with the precursor's dose 100 times as long, and likewise with that of any co-reactant with Al or Zn. The precursor's part of a deposit is its metal, and that co-reactant's is all the rest. Unless that part was then under 4.5 atoms a nm², or under 7.5 times the usual growth, whole runs followed with the dose 10 and 100 times as long, and one that swings gives its mean. A rise from one length to the next is steep if each usual dose's length adds over 0.15 atoms a nm², and over a quarter of the usual growth. Growth doesn't count as self-limited where that part passes 45 atoms a nm² (80 for the precursor on a metal, with a co-reactant of Si or B, or with one of Al or Zn where the precursor alone deposits under 0.15) with or after a steep rise, even if it then levels off. Where the hundredfold dose gave under 45, but over 13.5 and over 22.5 times the usual growth, a dose 1,000 times as long was run too, which counts only if its own rise is steep. All those runs start from the clean face, which a longer dose can poison sooner, so a rise can be missed. The amounts are given up to 400 °C, and not for the further runs. All four functionals put every checked deposition from a halide, a carbonyl or RuO4 too far uphill, by about half of its enthalpy's mean size, so a lack of growth, or etching, may be false even where they agree.", "doubt": "As the precursor lands, a ligand already lets go of much of its hold on the metal, so its binding includes that, and its first barriers aren't those of the whole molecule. Whether a search finds such a form is partly chance, and can make similar precursors' binding differ by over 2 eV. The precursor's carbon has no sink in the model's main runs, so any that stays shuts the face, and limits the growth by assumption. A lack of deposition by the precursor alone, or a window's upper end, is therefore no sign that it's stable. In the other limit, if its carbon can also become graphite with no barrier, which may be too easy, the precursor alone first goes on depositing at 200 °C in rev-vdW-DF2. Only bare C atoms and chains become graphite, so any other fragments can jam the face, and delay that by over 100 K. Near or below the simulated amounts of NH*, DFT's layers rebuild the face or react, so their saturation is unsure, and a real face may go on reacting.", "rev-vdW-DF2": {"°C": [100, 150, 200, 250, 300, 350, 400], "Ir in a cycle": [0.0066, 0.0083, 0.07, 0.48, 1.2, 1.4, 1.5], "Ir from the precursor alone, with no sink for its carbon": [0, 0, 0.0084, 0.017, 0.035, 0.084, 0.23], "Ir from the precursor alone, if its residues can form solids, and its carbon graphite, with no barrier": [0, 0, 2.0, 4.4, 37, 570, 6700], "atoms a nm² in a cycle with longer doses of Ir(CH2CHCH2)3": {"375 °C": {"times as long": [1, 10, 100], "Ir": [1.4, 2.5, 13]}, "400 °C": {"times as long": [1, 10, 100], "Ir": [1.5, 3.2, 20]}}, "C left in broken ligands by its first dose": [9.0, 12, 12, 12, 12, 11, 10], "at_200_°C_where_the_cycles_give_no_growth": {"left_on_each_nm2": {"N*": 7.3, "CH*": 6.0, "CH3C*": 1.3, "CHCHC*": 0.56}, "most_limiting_step": "N2H4* → NH2NH* + H*, in the dose and purge of N2H4. Its barrier on the bare face is 0.69 eV. Made ten times faster both ways, it raises the growth a few cycles later from 0.07 to 0.18, the most of 48 tried that pile up no residue. Over the last 20 of 200 more cycles the mean growth is 0.18 with that haste, and 0.07 without."}}, "r²SCAN+rVV10": {"outcomes": {"50 to 175 °C": "no growth of Ir, with solid C favoured", "200 to 300 °C": "self-limited growth, with solid C favoured", "325 to 650 °C": "unlimited growth, with solid C favoured"}, "°C": [100, 150, 200, 250, 300, 350, 400], "Ir in a cycle": [0.03, 0.043, 0.28, 0.97, 1.4, 1.9, 2.3], "Ir from the precursor alone, with no sink for its carbon": [0.028, 0, 0, 0.026, 0.2, 0.69, 1.1], "Ir from the precursor alone, if its residues can form solids, and its carbon graphite, with no barrier": [0.028, 0, 0, 1.7, 4.9, 49, 570], "atoms a nm² in a cycle with longer doses of Ir(CH2CHCH2)3": {"300 °C": {"times as long": [1, 10, 100], "Ir": [1.4, 3.2, 20]}}, "C left in broken ligands by its first dose": [8.7, 12, 13, 12, 12, 12, 12], "at_175_°C_where_the_cycles_give_no_growth": {"left_on_each_nm2": {"CH3C*": 5.7, "N*": 4.9, "CH*": 2.7, "H*": 0.23}, "most_limiting_step": "CH3* + H* → CH4*, in the dose and purge of N2H4. Its barrier on the bare face is 0.75 eV. Made ten times faster both ways, it raises the growth a few cycles later from 0.14 to 0.53, the most of 33 tried that pile up no residue. Over the last 20 of 200 more cycles the mean growth is 0.53 with that haste, and 0.14 without."}}, "optB88-vdW": {"outcomes": {"50 to 225 °C": "no growth of Ir, with solid C favoured", "250 to 300 °C": "self-limited growth, with solid C favoured", "325 to 375 °C": "self-limited growth", "400 to 650 °C": "unlimited growth, with solid C favoured"}, "°C": [100, 150, 200, 250, 300, 350, 400], "Ir in a cycle": [0, 0, 0.04, 0.32, 1.1, 1.4, 1.7], "Ir from the precursor alone, with no sink for its carbon": [0, 0, 0, 0.0094, 0.035, 0.14, 0.59], "Ir from the precursor alone, if its residues can form solids, and its carbon graphite, with no barrier": [0, 0.0062, 0.85, 4.1, 30, 450, 5000], "atoms a nm² in a cycle with longer doses of Ir(CH2CHCH2)3": {"350 °C": {"times as long": [1, 10, 100], "Ir": [1.4, 2.5, 13]}, "375 °C": {"times as long": [1, 10, 100], "Ir": [1.5, 3.6, 24]}}, "C left in broken ligands by its first dose": [8.8, 12, 12, 12, 12, 11, 9.3], "at_225_°C_where_the_cycles_give_no_growth": {"left_on_each_nm2": {"N*": 6.7, "CH*": 3.1, "CHCHC*": 2.0, "CH2C*": 0.33}, "most_limiting_step": "N2H4* → NH2NH* + H*, in the dose and purge of N2H4. Its barrier on the bare face is 0.71 eV. Made ten times faster both ways, it raises the growth a few cycles later from 0.11 to 0.3, the most of 47 tried that pile up no residue. Over the last 20 of 200 more cycles the mean growth is 0.3 with that haste, and 0.11 without."}}, "RPBE": {"outcomes": {"50 to 650 °C": "no growth of Ir"}, "°C": [100, 150, 200, 250, 300, 350, 400], "Ir in a cycle": [0, 0, 0, 0, 0, 0, 0], "Ir from the precursor alone, with no sink for its carbon": [0, 0, 0, 0, 0, 0, 0], "Ir from the precursor alone, if its residues can form solids, and its carbon graphite, with no barrier": [0, 0, 0, 0, 0, 0, 0], "C left in broken ligands by its first dose": [0, 0, 0, 0, 0, 0.0058, 0.012], "at_400_°C_where_the_cycles_give_no_growth": {"left_on_each_nm2": {"N*": 3.9}, "most_limiting_step": "Ir(CH2CHCH2)3* → Ir(CH2CHCH2)2(CH2CCH2)* + H*, in the dose and purge of Ir(CH2CHCH2)3. Its barrier on the bare face is 0.49 eV. Made ten times faster both ways, it raises the growth a few cycles later from 0.0013 to 0.013, the most of 39 tried that pile up no residue. Over the last 20 of 200 more cycles the mean growth is 0.013 with that haste, and 0.0013 without."}}, "rev-vdW-DF2, if every adsorbate crowds every other": {"50 °C": "no growth of Ir, with solid C favoured", "75 to 100 °C": "no growth of Ir", "125 to 275 °C": "no growth of Ir, with solid C favoured", "300 to 350 °C": "unlimited growth, with solid C favoured", "375 to 400 °C": "self-limited growth", "425 to 650 °C": "unlimited growth, with solid C favoured"}}, "one_simulated_cycle": {"about": "Cycle 3 of rev-vdW-DF2's simulation at 375 °C, on each nm². Only the largest amounts are given.", "doses": [{"dose": "Ir(CH2CHCH2)3", "gases_given_off_less_taken_up": {"H2(g)": 6.4, "HCN(g)": 1.6, "Ir(CH2CHCH2)3(g)": -1.4, "C2H2(g)": 0.43, "N2(g)": 0.0053}, "left_after_its_purge": {"N*": 3.1, "CHCHC*": 2.9, "C*": 0.75, "CH*": 0.58, "C2*": 0.17, "CHC*": 0.062}}, {"dose": "N2H4", "gases_given_off_less_taken_up": {"H2(g)": 220000, "N2H4(g)": -120000, "N2(g)": 110000, "NH3(g)": 13000, "NHNH(g)": 6800, "HCN(g)": 9.8, "C2H4(g)": 0.35}, "left_after_its_purge": {"N*": 4.8}}]}, "simulated_window_up_to_400_°C": {"rev-vdW-DF2": "325 to 400 °C", "r²SCAN+rVV10": "none", "optB88-vdW": "325 to 375 °C", "RPBE": "none", "agreement": "The functionals disagree on whether there is one.", "rev-vdW-DF2, if every adsorbate crowds every other": "375 to 400 °C", "what the precursor's own deposition leaves of each window if its carbon can also become graphite with no barrier": {"rev-vdW-DF2": "none", "optB88-vdW": "none"}, "caveat": "Within rev-vdW-DF2's window, a long dose of the precursor by itself favours solid C. It might go on decomposing on that solid, which the model can't show, so a real window may end far lower.", "solids_within_a_cycle": "At 375 °C rev-vdW-DF2 favours solid C after Ir(CH2CHCH2)3, by 1.14 eV an atom. The model keeps such atoms on top, for another dose to remove, so a real film may be less pure, or that solid.", "self-limited growth, without the window's other conditions": {"rev-vdW-DF2": "225 to 400 °C", "r²SCAN+rVV10": "200 to 300 °C", "optB88-vdW": "250 to 375 °C", "RPBE": "none"}}}